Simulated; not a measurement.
{"formula": "MgAg5", "space_group": "Cmmm", "property": "electric field gradients and quadrupole couplings", "method": {"name": "r²SCAN", "program": "dft", "known_error": "In our tests on 74 crystals, 83 quadrupole couplings of various elements lay typically 10% from the measured ones, and within 25% four times in five, though small ones can be far off."}, "notes": ["The gradients are for atoms at rest. Vzz is the tensor's principal value of largest size. A coupling is the size of eQVzz/h, for the isotope's tabulated quadrupole moment Q (Stone, IAEA, INDC(NDS)-0833, 2021). A site's number counts its element's sites in the structure's order."], "caution": "Some of these results are doubtful; see the notes after them.", "values": {"sites": {"Mg": {"Vzz_1e21_V_per_m2": 0.09, "asymmetry": 0.71, "Vzz_axis": "along b", "isotope": "25Mg", "quadrupole_coupling_size_MHz": 0.456, "highest_NQR_line_MHz": 0.127}, "Ag1": {"Vzz_1e21_V_per_m2": -3.53, "asymmetry": 0.03}, "Ag2": {"Vzz_1e21_V_per_m2": -1.98, "asymmetry": 0.22}, "Ag3": {"Vzz_1e21_V_per_m2": -1.65, "asymmetry": 0.13}}}, "structure": {"cell": {"a": 4.074, "b": 12.388, "c": 4.133}, "sites": [["Mg", "2a", 0, 0, 0], ["Ag", "2c", 0.5, 0, 0.5], ["Ag", "4i", 0, 0.3341, 0], ["Ag", "4j", 0, 0.1668, 0.5]], "relaxed_in": "r²SCAN", "starting_structure": "a calculated one from the Alexandria database"}, "ground_state": {"method": "r²SCAN", "program": "dft", "energy_above_hull_meV_per_atom": 1, "magnetic_order": "none"}, "notes_on_the_results": {"notes": ["At Mg, a coarser mesh of k-points changes the gradient by 8%.", "At Ag1, Ag2 and Ag3, a coarser mesh of k-points may change the gradient by up to a quarter, or by 0.04 × 10²¹ V/m² where it is small."]}, "run_times": {"this_property": ["r²SCAN single point with electric field gradients, 2 runs (6 atoms): 7 s (1,920 k-points) and 20 s (3,900 k-points) on 16 vCPUs."]}}